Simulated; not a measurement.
{"material": "amorphous As₃₉Ge₃₀Se₃₁", "family": "selector and phase-change alloys", "design": {"base": "Se", "second": "As", "second_percent": 39, "third": "Ge", "third_percent": 30, "fourth": null, "fourth_percent": 0}, "nominal_atomic_percent": {"As": 39.0, "Ge": 30.0, "Se": 31.0}, "method": "One cell of this glass, which learned potentials quenched from the melt and DFT then relaxed. One cell's values scatter about the glass's. The melts were cooled under a load, which was chosen to bring six trial glasses near their measured densities. So fast a quench leaves more disorder than a real glass has, and the composition may really crystallise or unmix. VASP then calculated the cells in r²SCAN+rVV10 at one k-point, without spin. A cell counts as relaxed if no force is over 0.15 eV/Å. A learned potential proposes how the ions follow a strain or a field, and directions in which it slides are pinned. That can leave one cell's modulus a fifth too high. The moduli are Voigt's averages, an upper bound. Neighbours are counted within 0.4 Å of the sum of their covalent radii but not across four-membered rings, and their means are over the atoms. The mean bond length averages each kind of bond's median. The formation energy is from the elements' crystals and molecules, whose runs had their own cutoff and k-meshes, with no correction. The electrons' responses are plain r²SCAN's. The spectrum is of independent electrons on a finer mesh, with the empty bands raised by HSE06's shift. Tauc's line is fitted where α is 100,000 to 400,000 per cm. The index is at 1550 nm, from that spectrum alone. The index leaves out the defects' absorption, below the Tauc gap or under 0.25 eV in r²SCAN. A nearly gapless cell's index can be a fifth from the others'.", "check_against_measurements": {"summary": "Against measurements on chalcogenide films and glasses, this method's mean error, and its root-mean-square error in a change, were: density 3% low and 4% (32 cases, and 1 with no value); Young's modulus 14% low and 20% (32 cases); index 7% high and 11% (18 cases); dielectric constant κ 4% high and 24% (8 cases, and 2 with no value); Tauc gap 22% low and 29% (27 cases). Over amorphous materials of all sorts, they were 1% high and 2% for 50 bond lengths, and 1% high and 13% for 53 coordination numbers. Between like materials the Tauc gap did no better than predicting no change. There were too few cases to judge dielectric constant κ. No formation energy or thermal conductivity was compared.", "properties": {"density": {"bar": "met", "least_change_taken_as_resolved": "10%"}, "Young's modulus": {"bar": "missed, with an error in a change of 20%, against a bar of 13% and 44% for predicting no change", "least_change_taken_as_resolved": "22%"}, "refractive index": {"bar": "missed, with an error in a change of 11%, against a bar of 3.5% and 22% for predicting no change", "least_change_taken_as_resolved": "13%"}, "mean bond length": {"bar": "missed, with an error in a change of 2.7% among films, against a bar of 2% and 22% for predicting no change", "least_change_taken_as_resolved": "4%"}, "mean coordination number": {"bar": "missed, with an error in a change of 13% (15% among films), against a bar of 10% and 69% for predicting no change", "least_change_taken_as_resolved": "17%"}}, "failed": {"Tauc gap, between like materials": "an error in a change of 29%, against a bar of 9% and 24% for predicting no change"}}, "atoms_in_the_cell": {"As": 38, "Ge": 29, "Se": 30}, "density_g_per_cm3": 4.615, "youngs_modulus_gpa": 23.735, "mean_coordination": 2.99, "mean_bond_length_angstrom": 2.451, "formation_energy_ev_per_atom": -0.022, "static_dielectric_constant": 14.495, "refractive_index": 3.557, "tauc_gap_ev": 0.814, "bulk_modulus_gpa": 19.895, "shear_modulus_gpa": 9.12, "electronic_dielectric_constant": 10.52, "hse06_gap_between_levels_at_gamma_ev": 0.917, "failures": [], "structure_from_the_learned_potential": {"cubic_cell_side_angstrom": 13.725, "positions_angstrom": {"As": [[7.736, 4.848, 8.626], [4.032, 2.363, 5.537], [3.076, 0.808, 7.265], [12.828, 8.581, 0.47], [0.631, 5.331, 6.227], [12.803, 6.273, 4.506], [11.031, 1.076, 6.458], [1.111, 8.32, 6.642], [13.414, 8.697, 4.703], [4.409, 4.58, 12.223], [0.416, 8.749, 12.018], [3.099, 3.78, 0.486], [9.024, 4.275, 10.625], [0.943, 2.014, 7.633], [12.106, 13.704, 0.214], [1.643, 6.787, 12.911], [3.791, 6.959, 11.708], [1.604, 8.54, 3.14], [3.02, 0.112, 1.931], [0.761, 6.248, 2.603], [0.184, 2.981, 5.482], [3.423, 8.559, 5.695], [8.498, 6.255, 3.767], [9.487, 7.669, 10.887], [11.189, 3.312, 7.382], [11.004, 10.258, 0.484], [2.174, 2.89, 4.006], [12.998, 12.259, 12.113], [4.952, 4.347, 2.051], [3.814, 1.437, 0.015], [6.465, 8.348, 8.359], [10.884, 9.609, 10.39], [4.352, 6.38, 4.825], [6.532, 9.035, 6.03], [2.623, 6.808, 9.494], [0.509, 10.241, 1.676], [8.285, 0.888, 9.311], [4.503, 6.799, 2.328]], "Ge": [[2.207, 5.309, 4.37], [4.464, 12.145, 4.926], [0.321, 0.952, 1.368], [3.838, 8.522, 8.198], [4.53, 11.889, 1.226], [9.046, 4.383, 6.454], [8.621, 0.668, 6.924], [8.604, 7.079, 8.685], [4.608, 0.64, 3.876], [10.13, 2.547, 9.442], [8.797, 8.276, 5.273], [7.222, 10.328, 9.56], [13.025, 0.159, 7.795], [11.905, 12.154, 2.205], [1.409, 10.694, 7.101], [10.958, 5.777, 10.682], [9.523, 10.483, 12.258], [6.917, 7.202, 2.07], [9.96, 13.0, 9.968], [6.267, 11.492, 6.517], [11.249, 2.765, 0.828], [9.745, 9.039, 2.111], [11.156, 1.176, 3.929], [12.332, 13.697, 10.17], [3.365, 3.466, 10.218], [0.263, 5.293, 11.516], [1.769, 10.363, 13.279], [6.138, 1.128, 0.762], [6.409, 4.432, 0.035]], "Se": [[1.231, 3.104, 11.206], [6.474, 12.632, 0.049], [7.649, 2.489, 13.256], [6.712, 1.342, 3.043], [6.019, 12.189, 8.806], [7.197, 9.865, 11.853], [13.377, 0.277, 3.663], [7.519, 2.463, 5.982], [2.093, 12.118, 5.283], [9.403, 12.854, 12.272], [4.192, 1.432, 9.412], [7.486, 9.454, 1.607], [10.128, 9.952, 4.25], [11.959, 5.359, 12.816], [4.859, 10.582, 3.211], [7.583, 6.41, 13.602], [9.535, 10.833, 8.766], [13.625, 3.276, 1.22], [1.643, 12.476, 12.18], [10.3, 6.737, 2.279], [9.799, 13.414, 2.736], [4.081, 10.031, 13.462], [3.676, 4.958, 8.416], [8.285, 12.393, 5.695], [10.269, 7.652, 7.053], [2.827, 10.575, 9.008], [10.665, 3.342, 3.289], [12.912, 11.546, 7.332], [11.737, 2.03, 11.129], [12.987, 5.927, 9.428]]}}, "structure_relaxed_by_dft": {"cubic_cell_side_angstrom": 13.811, "positions_angstrom": {"As": [[7.815, 4.871, 8.892], [3.992, 2.382, 5.551], [3.035, 0.821, 7.273], [12.95, 8.727, 0.534], [0.509, 5.312, 6.24], [12.869, 6.298, 4.415], [11.065, 1.157, 6.413], [1.079, 8.432, 6.651], [13.566, 8.71, 4.614], [4.439, 4.652, 12.337], [0.421, 8.898, 12.148], [3.169, 3.834, 0.571], [9.175, 4.188, 10.808], [0.866, 1.996, 7.609], [12.072, 0.029, 0.078], [1.665, 6.925, 13.07], [3.848, 7.031, 11.872], [1.703, 8.573, 3.093], [3.084, 0.142, 1.954], [0.807, 6.274, 2.552], [0.153, 2.958, 5.432], [3.467, 8.601, 5.964], [8.644, 6.232, 3.715], [9.558, 7.647, 10.936], [11.057, 3.408, 7.32], [11.062, 10.381, 0.517], [2.169, 2.91, 3.979], [13.094, 12.3, 12.205], [5.02, 4.395, 2.19], [3.909, 1.492, 0.064], [6.634, 8.192, 8.333], [10.984, 9.59, 10.476], [4.33, 6.409, 5.01], [6.686, 8.919, 6.017], [2.615, 6.914, 9.66], [0.605, 10.361, 1.754], [8.421, 0.809, 9.315], [4.5, 6.849, 2.491]], "Ge": [[2.158, 5.35, 4.445], [4.59, 12.207, 4.937], [0.358, 0.952, 1.173], [3.87, 8.918, 8.575], [4.61, 12.047, 1.24], [8.795, 4.33, 6.584], [8.707, 0.575, 6.938], [8.799, 7.068, 8.691], [4.7, 0.658, 3.9], [10.229, 2.521, 9.464], [9.007, 8.219, 5.293], [7.295, 10.231, 9.528], [13.042, 0.097, 7.698], [11.982, 12.308, 2.076], [1.246, 10.824, 7.088], [11.059, 5.763, 10.85], [9.575, 10.448, 12.32], [6.919, 7.306, 2.229], [10.038, 12.95, 9.983], [6.385, 11.404, 6.481], [11.477, 2.903, 0.764], [9.804, 9.118, 2.133], [11.206, 1.161, 3.824], [12.439, 13.585, 10.117], [3.39, 3.515, 10.282], [0.355, 5.421, 11.596], [1.83, 10.488, 13.432], [6.226, 1.201, 0.82], [6.391, 4.576, 0.144]], "Se": [[1.29, 3.204, 11.373], [6.602, 12.781, 0.101], [7.672, 2.655, 13.405], [6.805, 1.455, 3.105], [5.962, 12.028, 8.751], [7.238, 9.872, 11.867], [13.41, 0.259, 3.552], [7.422, 2.323, 6.111], [2.211, 12.302, 5.396], [9.398, 12.823, 12.255], [4.096, 1.431, 9.497], [7.487, 9.604, 2.0], [10.344, 9.913, 4.291], [12.134, 5.431, 12.962], [4.629, 10.623, 3.179], [7.427, 6.644, 13.762], [9.627, 10.773, 8.786], [13.782, 3.352, 1.307], [1.633, 12.632, 12.371], [10.36, 6.805, 2.144], [9.835, 13.418, 2.72], [4.17, 10.234, 13.485], [3.712, 5.103, 8.562], [8.438, 12.353, 5.76], [10.489, 7.531, 7.04], [2.222, 10.903, 9.185], [10.695, 3.338, 3.249], [12.833, 11.705, 6.783], [11.948, 1.913, 11.009], [13.043, 5.918, 9.542]]}}, "run_times": ["melt and quench on a learned NEP in LAMMPS, and an anneal on PET-MAD-S 1.6, 6 runs (97 to 103 atoms): 809 to 1,184 s each on 4 vCPUs (AMD EPYC, Intel Xeon).", "r²SCAN+rVV10 relaxation in VASP, 6 runs (97 to 103 atoms): 325 to 672 s each on 16 vCPUs (AMD EPYC, Intel Xeon).", "r²SCAN response to a field in VASP, 4 runs (97 to 103 atoms): 1,363 to 2,671 s each on 16 vCPUs (AMD EPYC, Intel Xeon).", "r²SCAN+rVV10 force constants in VASP, 3 runs (97 to 103 atoms): 540 to 749 s each on 16 vCPUs (AMD EPYC).", "r²SCAN+rVV10 elastic constants in VASP, 6 runs (97 to 103 atoms): 839 to 2,126 s each on 16 vCPUs (AMD EPYC, Intel Xeon).", "HSE06 levels in VASP, 4 runs (97 to 103 atoms): 218 to 288 s each on 16 vCPUs (AMD EPYC, Intel Xeon).", "r²SCAN optical spectrum in VASP, 4 runs (97 to 103 atoms): 335 to 767 s each on 16 vCPUs (AMD EPYC, Intel Xeon).", "r²SCAN+rVV10 force constants in VASP, with no result: 363 s on 16 vCPUs (AMD EPYC)."]}